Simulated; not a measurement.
{"formula": "Zn2SnSiP4", "space_group": "I-4", "property": "point defect", "of": {"defect": "As on Si's site"}, "method": {"name": "HSE06 supercell at one k-point, with the atoms held where r²SCAN left them after a search in PBEsol, and corrected for its size", "program": "VASP 6.6.1, with our DFT code for the band gap and the permittivities, and pydefect 0.10.1 for the correction", "known_error": "Twenty donors' levels were 0.13 eV from measured ones on average, but the eight deeper than 0.1 eV were 0.3 off and the worst 1.2."}, "notes": ["Charges from +1 to −1 were calculated, in a supercell of 48 atoms whose images lie 10.3 Å apart. There, at one mean-value k-point, away from Γ, VASP relaxed ten defect structures with PBEsol, and then, with r²SCAN, the best at each charge that the defect held. A relaxation stops, often at its first step in the second functional, once it is predicted to gain under 4 meV more in the first or 8 meV in the second, and that gain is counted. One that runs out of steps may have up to 50 meV left. The size correction (after Kumagai and Oba) uses a static permittivity of 12.1.", "Only the nearest neighbours are listed, so longer bonds may be left out.", "The remaining notes are on the crystal's structure and ground state.", "The gap in r²SCAN is typically 20 to 30% too narrow, by our tests."], "values": {"host_band_gap_eV": 1.95, "stable_charges": [1, 0, -1], "transition_levels": [{"charges": "+1/0", "above_valence_band_eV": 1.44, "below_conduction_band_eV": 0.5}, {"charges": "0/-1", "above_valence_band_eV": 1.8, "below_conduction_band_eV": 0.15}]}, "structure": {"cell": {"a": 5.512, "c": 10.9}, "sites": [["Zn", "2a", 0, 0, 0], ["Zn", "2c", 0, 0.5, 0.25], ["Sn", "2b", 0, 0, 0.5], ["Si", "2d", 0, 0.5, 0.75], ["P", "8g", 0.2284, 0.2482, 0.8667]], "relaxed_in": "r²SCAN", "starting_structure": "a calculated one from the Open Quantum Materials Database"}, "ground_state": {"method": "r²SCAN", "program": "our DFT code", "energy_above_hull_meV_per_atom": 9, "magnetic_order": "none"}, "notes_on_the_results": {"notes": ["VASP then ran HSE06 on three of the defect's structures and on the perfect cell, with the atoms held. Those are the states that were stable in r²SCAN or might become so, and the hybrid hasn't tested any other charge. The valence-band top is the perfect cell's highest level, moved by r²SCAN's step from its k-point to the true top, and the gap of 1.9 eV is HSE06's by our DFT code. These values leave out spin–orbit coupling, which narrows the ground state's gap by 0.02 eV.", "As the Fermi level rises through the gap, the defect's charge goes from +1 to 0, then −1. (+1/0) lies 1.44 eV above the valence-band top and 0.50 eV below the conduction-band bottom. (0/−1) lies 1.80 eV above the valence-band top and 0.15 eV below the conduction-band bottom.", "Counting from the valence-band top, the study from r²SCAN's energies, in the same gap, has (+1/0) at 1.30 eV; (0/−1) at 1.71 eV.", "At a charge of +1, it has 4 P at 2.34 Å, where Si had 4 P at 2.26 Å. At a charge of 0, with one unpaired electron and 80% of the atoms' spin on four P and one As, it has 4 P at 2.41 Å, where Si had 4 P at 2.26 Å. At a charge of −1, it has 4 P at 2.44 to 2.51 Å, where Si had 4 P at 2.26 Å."]}, "run_times": {"this_property": ["Our DFT code, r²SCAN single point (8 atoms, 4×4×4 k-mesh): 6 s on 4 vCPUs (Intel Xeon 6975P-C).", "Our DFT code, HSE06 single point with band energies (8 atoms, 5×5×5 k-mesh, bands at 6 k-points): 51 s on 16 vCPUs (AMD EPYC).", "Our DFT code, r²SCAN single point with band energies (8 atoms, 128 k-points, bands at 4 k-points): 5 s on 4 vCPUs (Intel Xeon 6975P-C).", "Our DFT code, r²SCAN DFPT Γ-point phonons, permittivity and Born charges with their ground state (8 atoms, 5×5×5 k-mesh, further k-points of its own for the field's response): 18 s on 16 vCPUs (AMD EPYC).", "pydefect, finite-size charge corrections, 16 runs: 2 to 3 s each on 4 vCPUs (AMD EPYC), summing to 39 s.", "Its runs, timed or not, include those on the perfect crystal, and the semilocal search for the defect's structures."]}}